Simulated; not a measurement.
{"material": "amorphous Ca₀.₇Si₀.₃O₁.₁₁N₀.₁₂ on InP", "family": "amorphous insulators on silicon, germanium and other cubic channels", "design": {"channel": "InP", "host": "Ca", "guest": "Si", "share": 0.3, "nitrogen": 0.1}, "what": "one periodic stack of amorphous Ca₀.₇Si₀.₃O₁.₁₁N₀.₁₂ and InP(001), with two interfaces", "formula": "Ca49In48N10O88P40Si21", "method": "A stack is periodic, with two abrupt interfaces on InP(001), and has no native oxide, interlayer, hydrogen or fixed charge. Both of the channel's faces end in In. The insulator has just enough extra anions to take the electrons of the faces' cut bonds. The insulator was melted and quenched between the faces by the learned potential PET-MAD, with every mass set to 25 u, under restraints that keep the channel whole, its back bonds free of anions, the anions apart and the film unpolarised. Then r²SCAN relaxed it for up to about eight steps at one k-point, with the channel's inner planes held, and lined up the two sides by the potentials at their atoms. The insulator's edges are medians over 6 cells of the glass alone, which PET-MAD quenched and r²SCAN relaxed. They are from PBE0 with 1/ε∞ of exact exchange, in one snapshot of PET-MAD's zero-point and 300 K vibrations. The channel's edges are HSE06's at r²SCAN's lattice, with the valence edge raised as spin–orbit coupling raises r²SCAN's. The code is our DFT code, but for the channel's lattice and spin–orbit shift and the glass's ε∞, which are VASP's.", "check_against_measurements": {"summary": "This method failed its check, against internal photoemission from one group on 12 channels and photoemission from seven groups on silicon. Between channels, a change in the insulator's conduction edge over the channel's valence edge was 0.68 eV off (root mean square), where 0.5 was allowed and predicting no change gives 0.70. A change of insulator was 0.69 eV off for electrons, against 0.64, and 0.87 for holes, against 0.92. Without silica, both were about twice as far off as predicting no change. Against internal photoemission, the conduction edges of insulators other than silica lay 0.5 eV too low on silicon, on average, and 0.5 eV too high on germanium. Barriers for holes were 0.7 eV too high on average, and Al₂O₃'s and HfO₂'s on silicon 0.9 to 2.3 eV too high. Nine of the alloy channels weren't compared, SiGe among them. The channel's gap, which the barrier for electrons subtracts, is unchecked, as are the density, the permittivity and the bonds.", "properties": {}}, "caveats": ["The potential feels no long-range field, and it sets where the ions near the interface end up, and so the interface's dipole. Melting eight pairs again in r²SCAN moved their mean barriers by up to 0.7 eV, and the standard errors leave that out.", "A stack has a gap if r²SCAN gives it over 0.3 eV at its one k-point. The others are averaged in, and the mean is unsound if they are the majority.", "By our own rule, a cell is partly crystallised if its cations' strongest Bragg peak is over half a perfect crystal's. Glassy ones have 0.15 to 0.4 of it, and some lie between.", "The hybrid's gaps of these glasses can miss those of real films by about 2 eV either way. Silica's is 9.9 eV against a measured 8.9 (Afanas'ev and Stesmans, 2000)."], "this_stack": {"electron_barrier_ev": 1.854, "hole_barrier_ev": 1.876, "r2scan_gap_at_one_k_point_ev": 0.018}, "mean_of_all_stacks": {"electron_barrier_ev": 2.645, "hole_barrier_ev": 1.084, "percent_with_a_gap": 90.0}, "partly_crystallised": false, "strongest_bragg_peak_of_the_cations": 0.203, "mean_atom_of_the_channel_faces": {"bonds_to_insulator_anions": 1.875, "bonds_to_insulator_cations": 0.125, "bonds_along_the_face": 0.0, "share_with_under_four_bonds": 0.188}, "largest_force_left_ev_angstrom": 0.188, "quench_ps": 13.8, "structure_from_learned_potential": {"lattice_angstrom": [[11.81, 0.0, 0.0], [0.0, 11.81, 0.0], [0.0, 0.0, 36.983]], "sites_fractional": [["In", 0.0016, 0.97, 0.4001], ["In", 0.2696, 0.2921, 0.4029], ["In", 0.0104, 0.496, 0.3853], ["In", 0.2318, 0.7235, 0.3999], ["In", 0.4602, 0.9924, 0.41], ["In", 0.7967, 0.2842, 0.4003], ["In", 0.473, 0.4675, 0.3925], ["In", 0.7377, 0.7444, 0.4038], ["P", 0.1385, 0.367, 0.3528], ["P", 0.3661, 0.1286, 0.3648], ["P", 0.1271, 0.862, 0.3586], ["P", 0.3784, 0.6266, 0.3588], ["P", 0.6351, 0.3692, 0.361], ["P", 0.8789, 0.1152, 0.3645], ["P", 0.6135, 0.882, 0.3678], ["P", 0.8646, 0.6293, 0.3593], ["In", 0.9981, 0.242, 0.3192], ["In", 0.2501, 0.0025, 0.3203], ["In", 0.9949, 0.7464, 0.3182], ["In", 0.2549, 0.5045, 0.3169], ["In", 0.4979, 0.2438, 0.3207], ["In", 0.7456, 0.9974, 0.3223], ["In", 0.5037, 0.7559, 0.3206], ["In", 0.7472, 0.5004, 0.3185], ["P", 0.125, 0.125, 0.2794], ["P", 0.375, 0.375, 0.2794], ["P", 0.125, 0.625, 0.2794], ["P", 0.375, 0.875, 0.2794], ["P", 0.625, 0.125, 0.2794], ["P", 0.875, 0.375, 0.2794], ["P", 0.625, 0.625, 0.2794], ["P", 0.875, 0.875, 0.2794], ["In", 0.0, 0.0, 0.2395], ["In", 0.25, 0.25, 0.2395], ["In", 0.0, 0.5, 0.2395], ["In", 0.25, 0.75, 0.2395], ["In", 0.5, 0.0, 0.2395], ["In", 0.75, 0.25, 0.2395], ["In", 0.5, 0.5, 0.2395], ["In", 0.75, 0.75, 0.2395], ["P", 0.125, 0.375, 0.1996], ["P", 0.375, 0.125, 0.1996], ["P", 0.125, 0.875, 0.1996], ["P", 0.375, 0.625, 0.1996], ["P", 0.625, 0.375, 0.1996], ["P", 0.875, 0.125, 0.1996], ["P", 0.625, 0.875, 0.1996], ["P", 0.875, 0.625, 0.1996], ["In", 0.0, 0.25, 0.1597], ["In", 0.25, 0.0, 0.1597], ["In", 0.0, 0.75, 0.1597], ["In", 0.25, 0.5, 0.1597], ["In", 0.5, 0.25, 0.1597], ["In", 0.75, 0.0, 0.1597], ["In", 0.5, 0.75, 0.1597], ["In", 0.75, 0.5, 0.1597], ["P", 0.125, 0.125, 0.1197], ["P", 0.375, 0.375, 0.1197], ["P", 0.125, 0.625, 0.1197], ["P", 0.375, 0.875, 0.1197], ["P", 0.625, 0.125, 0.1197], ["P", 0.875, 0.375, 0.1197], ["P", 0.625, 0.625, 0.1197], ["P", 0.875, 0.875, 0.1197], ["In", 0.0028, 0.9969, 0.0813], ["In", 0.2497, 0.2554, 0.078], ["In", 0.0067, 0.4952, 0.0793], ["In", 0.2521, 0.7471, 0.0796], ["In", 0.4931, 0.0058, 0.0814], ["In", 0.7489, 0.2555, 0.0806], ["In", 0.497, 0.5074, 0.0778], ["In", 0.7534, 0.7441, 0.0793], ["P", 0.1392, 0.3903, 0.0375], ["P", 0.3827, 0.1316, 0.0382], ["P", 0.1275, 0.8765, 0.0412], ["P", 0.3684, 0.626, 0.0364], ["P", 0.6346, 0.3859, 0.0381], ["P", 0.8905, 0.1352, 0.0436], ["P", 0.6153, 0.8707, 0.0423], ["P", 0.8822, 0.6199, 0.0376], ["In", 0.0349, 0.246, 0.0002], ["In", 0.2309, 0.021, 0.0022], ["In", 0.0256, 0.7309, 0.0017], ["In", 0.2587, 0.5051, 0.9825], ["In", 0.5239, 0.2514, 0.9996], ["In", 0.728, 0.0304, 0.0205], ["In", 0.4559, 0.7877, 0.0015], ["In", 0.797, 0.4653, 0.9973], ["Ca", 0.0447, 0.4052, 0.7773], ["N", 0.1325, 0.7913, 0.7431], ["Ca", 0.2366, 0.0839, 0.4726], ["O", 0.8727, 0.0793, 0.5797], ["Ca", 0.7303, 0.8822, 0.9327], ["O", 0.6203, 0.1904, 0.6102], ["O", 0.5485, 0.9619, 0.5413], ["Si", 0.3458, 0.8034, 0.4677], ["Si", 0.0354, 0.1654, 0.8248], ["O", 0.4234, 0.1168, 0.5884], ["N", 0.3658, 0.4153, 0.4325], ["O", 0.8869, 0.0132, 0.9406], ["Ca", 0.2808, 0.6618, 0.8321], ["Ca", 0.4467, 0.0668, 0.9426], ["O", 0.5143, 0.4218, 0.8534], ["O", 0.8687, 0.7268, 0.7401], ["O", 0.1841, 0.1433, 0.6889], ["Ca", 0.8796, 0.0256, 0.6347], ["Ca", 0.244, 0.6135, 0.6685], ["Ca", 0.288, 0.1536, 0.811], ["Ca", 0.6212, 0.7293, 0.6522], ["O", 0.1544, 0.5588, 0.7941], ["O", 0.9686, 0.1935, 0.6627], ["Ca", 0.659, 0.3537, 0.6413], ["Ca", 0.8005, 0.1861, 0.9476], ["Ca", 0.8629, 0.8959, 0.5556], ["O", 0.1422, 0.2438, 0.4419], ["O", 0.5678, 0.2369, 0.5438], ["Ca", 0.9841, 0.9226, 0.8404], ["O", 0.7714, 0.86, 0.503], ["N", 0.6659, 0.8128, 0.7755], ["Ca", 0.0392, 0.112, 0.5502], ["Ca", 0.2005, 0.7897, 0.9373], ["N", 0.1874, 0.7283, 0.721], ["Ca", 0.1642, 0.1246, 0.9117], ["O", 0.3486, 0.8985, 0.9705], ["Si", 0.4762, 0.109, 0.7619], ["O", 0.1127, 0.2403, 0.7968], ["Ca", 0.7655, 0.5323, 0.5508], ["Ca", 0.2483, 0.9324, 0.8636], ["O", 0.5913, 0.5974, 0.5392], ["Ca", 0.8415, 0.526, 0.7137], ["O", 0.9899, 0.9633, 0.6981], ["O", 0.4411, 0.3382, 0.5948], ["O", 0.0694, 0.9866, 0.4501], ["O", 0.1579, 0.6534, 0.9758], ["Si", 0.3519, 0.7853, 0.617], ["O", 0.3289, 0.7868, 0.7809], ["Si", 0.2074, 0.8547, 0.7809], ["O", 0.9496, 0.2398, 0.8511], ["Ca", 0.9031, 0.5145, 0.6282], ["O", 0.8894, 0.1461, 0.7253], ["Ca", 0.0888, 0.1051, 0.7424], ["Ca", 0.7588, 0.2334, 0.5666], ["Si", 0.8109, 0.2622, 0.8583], ["O", 0.582, 0.9746, 0.9166], ["Ca", 0.5629, 0.5787, 0.4791], ["Ca", 0.2169, 0.5177, 0.459], ["O", 0.8765, 0.8098, 0.8059], ["O", 0.8046, 0.3874, 0.5061], ["Ca", 0.3263, 0.2836, 0.7011], ["O", 0.8584, 0.8561, 0.4371], ["Si", 0.6344, 0.6371, 0.9393], ["O", 0.47, 0.2599, 0.9474], ["Ca", 0.4903, 0.8039, 0.9006], ["O", 0.0919, 0.9414, 0.9044], ["O", 0.2795, 0.8654, 0.5892], ["Ca", 0.4357, 0.4035, 0.9126], ["O", 0.9457, 0.227, 0.4771], ["O", 0.6388, 0.4525, 0.7887], ["Si", 0.8544, 0.7616, 0.6207], ["Ca", 0.7114, 0.7698, 0.8438], ["O", 0.6814, 0.7124, 0.9049], ["O", 0.9622, 0.0761, 0.8015], ["O", 0.2451, 0.7081, 0.462], ["Ca", 0.9928, 0.7562, 0.6926], ["N", 0.7923, 0.3415, 0.6872], ["O", 0.8258, 0.6861, 0.657], ["O", 0.5517, 0.8736, 0.8496], ["O", 0.381, 0.2067, 0.7547], ["O", 0.4605, 0.7426, 0.482], ["O", 0.14, 0.8157, 0.8178], ["O", 0.2238, 0.1303, 0.5353], ["O", 0.2131, 0.991, 0.7787], ["Ca", 0.6447, 0.3247, 0.7317], ["Ca", 0.002, 0.675, 0.7864], ["O", 0.888, 0.328, 0.9778], ["Ca", 0.5605, 0.0587, 0.8625], ["Si", 0.0961, 0.423, 0.6904], ["Si", 0.5511, 0.5097, 0.8217], ["O", 0.8261, 0.9508, 0.7495], ["Ca", 0.4761, 0.5326, 0.5882], ["O", 0.3401, 0.6482, 0.6123], ["Ca", 0.5809, 0.1087, 0.4997], ["Si", 0.5233, 0.5074, 0.6872], ["O", 0.1131, 0.5994, 0.4162], ["N", 0.0156, 0.3387, 0.7181], ["O", 0.4657, 0.0767, 0.8055], ["Ca", 0.2988, 0.5635, 0.7538], ["Si", 0.108, 0.1964, 0.6565], ["O", 0.7764, 0.1538, 0.5104], ["Ca", 0.5946, 0.796, 0.5215], ["O", 0.4473, 0.5697, 0.7989], ["O", 0.5784, 0.7391, 0.9632], ["Si", 0.7764, 0.4229, 0.7954], ["O", 0.543, 0.547, 0.924], ["O", 0.5501, 0.7907, 0.7029], ["O", 0.7271, 0.2505, 0.4509], ["O", 0.2877, 0.8971, 0.4944], ["O", 0.5563, 0.5394, 0.6452], ["Ca", 0.3737, 0.8396, 0.7096], ["O", 0.8668, 0.6719, 0.5873], ["O", 0.4519, 0.9902, 0.7402], ["N", 0.9347, 0.3781, 0.4229], ["O", 0.7773, 0.2945, 0.8989], ["O", 0.9947, 0.8161, 0.9525], ["Ca", 0.7814, 0.126, 0.7833], ["N", 0.7293, 0.6698, 0.4575], ["O", 0.7919, 0.39, 0.8384], ["O", 0.1268, 0.0981, 0.8497], ["O", 0.6403, 0.529, 0.7111], ["O", 0.3033, 0.7654, 0.8842], ["O", 0.6409, 0.5969, 0.8394], ["O", 0.356, 0.8512, 0.4256], ["Ca", 0.3521, 0.9817, 0.5464], ["Ca", 0.6312, 0.9449, 0.7225], ["Si", 0.0293, 0.3169, 0.4534], ["O", 0.4406, 0.0699, 0.459], ["O", 0.7979, 0.3112, 0.772], ["O", 0.2823, 0.8112, 0.6562], ["O", 0.4213, 0.5831, 0.705], ["Ca", 0.6962, 0.4801, 0.8869], ["Ca", 0.0954, 0.8304, 0.4877], ["Si", 0.804, 0.8173, 0.7676], ["Si", 0.8241, 0.7713, 0.4727], ["O", 0.0037, 0.9549, 0.5233], ["N", 0.0374, 0.5438, 0.6749], ["Ca", 0.8957, 0.0214, 0.4778], ["O", 0.2202, 0.4447, 0.711], ["O", 0.8843, 0.8681, 0.8893], ["O", 0.607, 0.1415, 0.7516], ["O", 0.0651, 0.4229, 0.4793], ["Si", 0.8709, 0.0121, 0.7119], ["Si", 0.906, 0.267, 0.6981], ["Ca", 0.9027, 0.5283, 0.4674], ["O", 0.1297, 0.1287, 0.6182], ["O", 0.3441, 0.0729, 0.8887], ["Si", 0.9657, 0.9137, 0.9227], ["O", 0.4846, 0.824, 0.6186], ["Si", 0.8085, 0.2644, 0.486], ["Si", 0.5125, 0.2237, 0.5834], ["O", 0.6483, 0.1287, 0.9831], ["O", 0.7759, 0.4115, 0.5957], ["O", 0.7684, 0.0053, 0.6835], ["O", 0.9365, 0.7087, 0.4892], ["Ca", 0.4936, 0.8819, 0.7955], ["Ca", 0.1513, 0.9269, 0.6292], ["Ca", 0.2716, 0.2256, 0.5842], ["N", 0.1418, 0.1378, 0.9716], ["O", 0.4993, 0.3703, 0.6898], ["Ca", 0.5804, 0.9838, 0.5993], ["O", 0.97, 0.8401, 0.6276], ["O", 0.7361, 0.1602, 0.842], ["O", 0.7523, 0.8539, 0.6119], ["Ca", 0.577, 0.6601, 0.7491], ["O", 0.1454, 0.3324, 0.6545], ["O", 0.7403, 0.5604, 0.9534], ["O", 0.8708, 0.5157, 0.7826]]}, "structure_after_r2scan": {"lattice_angstrom": [[11.81, 0.0, 0.0], [0.0, 11.81, 0.0], [0.0, 0.0, 36.983]], "sites_fractional": [["In", 0.9951, 0.9617, 0.399], ["In", 0.273, 0.2981, 0.4012], ["In", 0.0096, 0.4972, 0.3848], ["In", 0.2342, 0.7221, 0.3987], ["In", 0.4611, 0.9956, 0.4082], ["In", 0.7964, 0.2852, 0.3995], ["In", 0.4928, 0.4879, 0.4004], ["In", 0.7282, 0.7353, 0.403], ["P", 0.1365, 0.3675, 0.3517], ["P", 0.365, 0.1311, 0.3636], ["P", 0.1271, 0.8606, 0.358], ["P", 0.3791, 0.6228, 0.3587], ["P", 0.6331, 0.3681, 0.3615], ["P", 0.879, 0.114, 0.3642], ["P", 0.6126, 0.8817, 0.367], ["P", 0.862, 0.6284, 0.3586], ["In", 0.9966, 0.2406, 0.3195], ["In", 0.2499, 0.0024, 0.3206], ["In", 0.9941, 0.7454, 0.3183], ["In", 0.2561, 0.5052, 0.3173], ["In", 0.5, 0.2461, 0.3213], ["In", 0.745, 0.9973, 0.3224], ["In", 0.5009, 0.7542, 0.3211], ["In", 0.744, 0.4966, 0.3189], ["P", 0.125, 0.125, 0.2794], ["P", 0.375, 0.375, 0.2794], ["P", 0.125, 0.625, 0.2794], ["P", 0.375, 0.875, 0.2794], ["P", 0.625, 0.125, 0.2794], ["P", 0.875, 0.375, 0.2794], ["P", 0.625, 0.625, 0.2794], ["P", 0.875, 0.875, 0.2794], ["In", 0.0, 0.0, 0.2395], ["In", 0.25, 0.25, 0.2395], ["In", 0.0, 0.5, 0.2395], ["In", 0.25, 0.75, 0.2395], ["In", 0.5, 0.0, 0.2395], ["In", 0.75, 0.25, 0.2395], ["In", 0.5, 0.5, 0.2395], ["In", 0.75, 0.75, 0.2395], ["P", 0.125, 0.375, 0.1996], ["P", 0.375, 0.125, 0.1996], ["P", 0.125, 0.875, 0.1996], ["P", 0.375, 0.625, 0.1996], ["P", 0.625, 0.375, 0.1996], ["P", 0.875, 0.125, 0.1996], ["P", 0.625, 0.875, 0.1996], ["P", 0.875, 0.625, 0.1996], ["In", 0.0, 0.25, 0.1597], ["In", 0.25, 0.0, 0.1597], ["In", 0.0, 0.75, 0.1597], ["In", 0.25, 0.5, 0.1597], ["In", 0.5, 0.25, 0.1597], ["In", 0.75, 0.0, 0.1597], ["In", 0.5, 0.75, 0.1597], ["In", 0.75, 0.5, 0.1597], ["P", 0.125, 0.125, 0.1197], ["P", 0.375, 0.375, 0.1197], ["P", 0.125, 0.625, 0.1197], ["P", 0.375, 0.875, 0.1197], ["P", 0.625, 0.125, 0.1197], ["P", 0.875, 0.375, 0.1197], ["P", 0.625, 0.625, 0.1197], ["P", 0.875, 0.875, 0.1197], ["In", 0.0016, 0.9975, 0.0813], ["In", 0.2503, 0.2541, 0.0779], ["In", 0.0059, 0.4955, 0.0789], ["In", 0.2517, 0.7464, 0.0792], ["In", 0.494, 0.005, 0.0808], ["In", 0.7486, 0.2551, 0.08], ["In", 0.4969, 0.5071, 0.0772], ["In", 0.7508, 0.7453, 0.0791], ["P", 0.139, 0.3888, 0.0373], ["P", 0.3793, 0.1276, 0.0373], ["P", 0.1232, 0.8741, 0.0408], ["P", 0.3638, 0.622, 0.0356], ["P", 0.6317, 0.3823, 0.0369], ["P", 0.8904, 0.1352, 0.0427], ["P", 0.6136, 0.8697, 0.0405], ["P", 0.8763, 0.6174, 0.0375], ["In", 0.0331, 0.2455, 0.9992], ["In", 0.2234, 0.0195, 0.0015], ["In", 0.0188, 0.7283, 0.0017], ["In", 0.2482, 0.5017, 0.9811], ["In", 0.5218, 0.2449, 0.9982], ["In", 0.7302, 0.0278, 0.0187], ["In", 0.4487, 0.7869, 0.001], ["In", 0.7918, 0.4641, 0.996], ["Ca", 0.0388, 0.3969, 0.7752], ["N", 0.1115, 0.7716, 0.7444], ["Ca", 0.2341, 0.0911, 0.4701], ["O", 0.876, 0.0914, 0.5792], ["Ca", 0.7135, 0.8801, 0.9322], ["O", 0.6128, 0.1872, 0.6081], ["O", 0.5477, 0.967, 0.5394], ["Si", 0.3474, 0.8113, 0.4657], ["Si", 0.0181, 0.1544, 0.8219], ["O", 0.4173, 0.1153, 0.5858], ["N", 0.3598, 0.4198, 0.4308], ["O", 0.8747, 0.0083, 0.9416], ["Ca", 0.2631, 0.6494, 0.8334], ["Ca", 0.4299, 0.063, 0.9411], ["O", 0.4957, 0.4159, 0.8525], ["O", 0.845, 0.7129, 0.7401], ["O", 0.167, 0.1443, 0.6916], ["Ca", 0.8679, 0.0282, 0.6333], ["Ca", 0.227, 0.6173, 0.6666], ["Ca", 0.2696, 0.1406, 0.8085], ["Ca", 0.6074, 0.7259, 0.6501], ["O", 0.1371, 0.5506, 0.7956], ["O", 0.9567, 0.1881, 0.6623], ["Ca", 0.642, 0.3506, 0.6397], ["Ca", 0.7973, 0.186, 0.9476], ["Ca", 0.8593, 0.9154, 0.5535], ["O", 0.1415, 0.2487, 0.4405], ["O", 0.5648, 0.235, 0.5416], ["Ca", 0.9633, 0.9129, 0.84], ["O", 0.7732, 0.869, 0.5001], ["N", 0.6436, 0.8058, 0.7736], ["Ca", 0.0288, 0.1294, 0.5434], ["Ca", 0.1882, 0.788, 0.9375], ["N", 0.1746, 0.7329, 0.7165], ["Ca", 0.1511, 0.1195, 0.9091], ["O", 0.3391, 0.8945, 0.9695], ["Si", 0.4592, 0.0981, 0.7606], ["O", 0.0956, 0.2249, 0.7928], ["Ca", 0.754, 0.5309, 0.5491], ["Ca", 0.2291, 0.922, 0.862], ["O", 0.583, 0.601, 0.5382], ["Ca", 0.8258, 0.4999, 0.7156], ["O", 0.972, 0.9516, 0.6966], ["O", 0.4359, 0.3364, 0.5918], ["O", 0.0679, 0.99, 0.4479], ["O", 0.1472, 0.6483, 0.9747], ["Si", 0.3404, 0.7821, 0.6121], ["O", 0.3064, 0.7706, 0.7829], ["Si", 0.1845, 0.8373, 0.7807], ["O", 0.9323, 0.2326, 0.8468], ["Ca", 0.8843, 0.525, 0.6272], ["O", 0.8726, 0.1335, 0.7237], ["Ca", 0.0708, 0.0798, 0.7415], ["Ca", 0.7536, 0.236, 0.5667], ["Si", 0.7944, 0.2518, 0.8564], ["O", 0.563, 0.9676, 0.9151], ["Ca", 0.561, 0.5926, 0.4771], ["Ca", 0.2175, 0.5214, 0.4584], ["O", 0.8541, 0.8009, 0.8053], ["O", 0.8046, 0.3895, 0.5046], ["Ca", 0.3039, 0.2877, 0.7038], ["O", 0.8569, 0.8603, 0.4337], ["Si", 0.6226, 0.6333, 0.9379], ["O", 0.4651, 0.2542, 0.9461], ["Ca", 0.4729, 0.7975, 0.9007], ["O", 0.0772, 0.9373, 0.9037], ["O", 0.2725, 0.8614, 0.5829], ["Ca", 0.4233, 0.3992, 0.9132], ["O", 0.9503, 0.2306, 0.478], ["O", 0.6205, 0.4468, 0.7874], ["Si", 0.8399, 0.768, 0.6148], ["Ca", 0.6898, 0.7622, 0.8429], ["O", 0.6691, 0.7097, 0.9038], ["O", 0.945, 0.0623, 0.7996], ["O", 0.2498, 0.7122, 0.4604], ["Ca", 0.9759, 0.7448, 0.6945], ["N", 0.7674, 0.3228, 0.686], ["O", 0.8135, 0.6998, 0.6524], ["O", 0.5292, 0.8639, 0.8484], ["O", 0.3671, 0.1986, 0.7538], ["O", 0.4636, 0.7585, 0.4816], ["O", 0.1167, 0.8059, 0.8184], ["O", 0.2177, 0.1344, 0.5336], ["O", 0.1967, 0.9741, 0.7776], ["Ca", 0.6198, 0.3118, 0.73], ["Ca", 0.9817, 0.6648, 0.787], ["O", 0.887, 0.3299, 0.9763], ["Ca", 0.5399, 0.0496, 0.861], ["Si", 0.0728, 0.4218, 0.6909], ["Si", 0.5342, 0.5034, 0.8207], ["O", 0.8077, 0.9385, 0.7478], ["Ca", 0.4657, 0.5326, 0.586], ["O", 0.3251, 0.645, 0.6082], ["Ca", 0.5831, 0.1101, 0.4971], ["Si", 0.5041, 0.4998, 0.6852], ["O", 0.1117, 0.6016, 0.4154], ["N", 0.9851, 0.34, 0.7169], ["O", 0.4471, 0.0651, 0.8039], ["Ca", 0.273, 0.5766, 0.753], ["Si", 0.0966, 0.1952, 0.6577], ["O", 0.7811, 0.156, 0.5111], ["Ca", 0.5988, 0.8003, 0.5226], ["O", 0.4315, 0.5653, 0.7981], ["O", 0.5666, 0.7355, 0.9618], ["Si", 0.7567, 0.4109, 0.794], ["O", 0.5294, 0.5458, 0.9219], ["O", 0.529, 0.7827, 0.7], ["O", 0.7345, 0.2399, 0.4504], ["O", 0.2844, 0.9058, 0.4909], ["O", 0.5399, 0.5366, 0.6437], ["Ca", 0.352, 0.8417, 0.7051], ["O", 0.8517, 0.6702, 0.5836], ["O", 0.4327, 0.9807, 0.7385], ["N", 0.9336, 0.3801, 0.4227], ["O", 0.7685, 0.2853, 0.8975], ["O", 0.9851, 0.8113, 0.9524], ["Ca", 0.7631, 0.1149, 0.7816], ["N", 0.7336, 0.6742, 0.4577], ["O", 0.7697, 0.3781, 0.8369], ["O", 0.1099, 0.0908, 0.8475], ["O", 0.621, 0.5178, 0.7093], ["O", 0.2862, 0.7585, 0.8843], ["O", 0.6261, 0.5879, 0.8388], ["O", 0.3582, 0.8546, 0.4232], ["Ca", 0.3507, 0.9846, 0.5428], ["Ca", 0.6133, 0.9338, 0.7214], ["Si", 0.0298, 0.3209, 0.4529], ["O", 0.4414, 0.0735, 0.4571], ["O", 0.7713, 0.2999, 0.7697], ["O", 0.2696, 0.813, 0.6502], ["O", 0.3995, 0.5719, 0.7028], ["Ca", 0.6809, 0.4717, 0.8858], ["Ca", 0.0969, 0.839, 0.4867], ["Si", 0.7826, 0.8061, 0.7667], ["Si", 0.8271, 0.7787, 0.4705], ["O", 0.0003, 0.9662, 0.5203], ["N", 0.0168, 0.5426, 0.6745], ["Ca", 0.8926, 0.0258, 0.474], ["O", 0.1896, 0.4423, 0.7156], ["O", 0.8694, 0.8636, 0.8902], ["O", 0.5901, 0.128, 0.7499], ["O", 0.065, 0.4275, 0.4785], ["Si", 0.8523, 0.9994, 0.7102], ["Si", 0.8854, 0.2559, 0.6972], ["Ca", 0.9042, 0.5351, 0.4665], ["O", 0.129, 0.131, 0.6198], ["O", 0.3273, 0.0649, 0.8869], ["Si", 0.9524, 0.9088, 0.923], ["O", 0.4742, 0.818, 0.6143], ["Si", 0.8116, 0.2648, 0.4859], ["Si", 0.5069, 0.2216, 0.5808], ["O", 0.6474, 0.1249, 0.9816], ["O", 0.7629, 0.4143, 0.5952], ["O", 0.7517, 0.9919, 0.6812], ["O", 0.9418, 0.7186, 0.486], ["Ca", 0.4698, 0.8697, 0.7943], ["Ca", 0.1383, 0.9246, 0.6204], ["Ca", 0.2657, 0.2233, 0.5838], ["N", 0.1371, 0.1355, 0.9692], ["O", 0.4788, 0.3627, 0.6865], ["Ca", 0.5708, 0.9813, 0.598], ["O", 0.9542, 0.8501, 0.6173], ["O", 0.7194, 0.1492, 0.8407], ["O", 0.7366, 0.858, 0.605], ["Ca", 0.558, 0.6507, 0.747], ["O", 0.1296, 0.3328, 0.6568], ["O", 0.7264, 0.5531, 0.9518], ["O", 0.8556, 0.4995, 0.7816]]}, "definitions": "The barrier for holes is the channel's valence edge less the insulator's, and that for electrons is the insulator's conduction edge less the channel's. By our own rule, the glass's valence edge passes over one filled level for every 20 anions, which in oxides usually puts it 0.2 to 0.7 eV under the highest, and with nitrogen can put it further. Its conduction edge passes over up to as many empty levels that are spread over fewer than ten atoms.", "run_times": ["r²SCAN and HSE06 on the channel's crystal in our DFT code (8 atoms): 28 s on 16 vCPUs (AMD EPYC).", "melt, quench and vibrations of the glass with PET-MAD, 6 runs (112 atoms): 1,668 to 2,996 s each on 4 vCPUs (AMD EPYC, Intel Xeon).", "r²SCAN relaxation of the glass in our DFT code, 6 runs (112 atoms): 234 to 1,024 s each on 16 vCPUs (AMD EPYC, Intel Xeon).", "levels of the glass in our DFT code, once with HSE06 and twice with dielectric-dependent PBE0, 6 runs (112 atoms): 234 to 1,181 s each on 16 vCPUs (AMD EPYC, Intel Xeon).", "melt and quench of the insulator on the channel with PET-MAD, 10 runs (256 atoms): 764 to 1,571 s each on 16 vCPUs (AMD EPYC, Intel Xeon).", "r²SCAN relaxation of the stack in our DFT code, 10 runs (256 atoms): 234 to 544 s each on 16 vCPUs (AMD EPYC, Intel Xeon)."]}